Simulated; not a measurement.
{"formula": "C36H26S4", "space_group": "P-1", "property": "electric field gradients and quadrupole couplings", "method": {"name": "r²SCAN+rVV10", "program": "dft", "known_error": "In our tests on 74 crystals, 83 quadrupole couplings of various elements lay typically 10% from the measured ones, and within 25% four times in five, though small ones can be far off."}, "notes": ["The gradients are for atoms at rest. Vzz is the tensor's principal value of largest size. A coupling is the size of eQVzz/h, for the isotope's tabulated quadrupole moment Q (Stone, IAEA, INDC(NDS)-0833, 2021). A site's number counts its element's sites in the structure's order.", "Our tests had no ²H. Where water or a CH₃, NH₃ or NH₄ group turns, a measured coupling is an average, and can be far smaller."], "caution": "The crystal's structure or ground state is in some doubt; see the notes after the results.", "values": {"sites": {"C1": {"Vzz_1e21_V_per_m2": 0.61, "asymmetry": 0.53}, "C2": {"Vzz_1e21_V_per_m2": 1.91, "asymmetry": 0.37}, "C3": {"Vzz_1e21_V_per_m2": -2.4, "asymmetry": 0.11}, "C4": {"Vzz_1e21_V_per_m2": 2.64, "asymmetry": 0.22}, "C5": {"Vzz_1e21_V_per_m2": 3.0, "asymmetry": 0.33}, "C6": {"Vzz_1e21_V_per_m2": 3.01, "asymmetry": 0.08}, "C7": {"Vzz_1e21_V_per_m2": 2.38, "asymmetry": 0.48}, "C8": {"Vzz_1e21_V_per_m2": 1.9, "asymmetry": 0.37}, "C9": {"Vzz_1e21_V_per_m2": 2.76, "asymmetry": 0.1}, "C10": {"Vzz_1e21_V_per_m2": -2.4, "asymmetry": 0.1}, "C11": {"Vzz_1e21_V_per_m2": -2.27, "asymmetry": 0.25}, "C12": {"Vzz_1e21_V_per_m2": 2.33, "asymmetry": 0.53}, "C13": {"Vzz_1e21_V_per_m2": 2.18, "asymmetry": 0.7}, "C14": {"Vzz_1e21_V_per_m2": 2.31, "asymmetry": 0.48}, "C15": {"Vzz_1e21_V_per_m2": 2.76, "asymmetry": 0.24}, "C16": {"Vzz_1e21_V_per_m2": -2.2, "asymmetry": 0.31}, "C17": {"Vzz_1e21_V_per_m2": 1.22, "asymmetry": 0.3}, "C18": {"Vzz_1e21_V_per_m2": 2.17, "asymmetry": 0.49}, "H1": {"Vzz_1e21_V_per_m2": 2.75, "asymmetry": 0.05, "isotope": "2H", "quadrupole_coupling_size_MHz": 0.19, "highest_NQR_line_MHz": 0.145}, "H2": {"Vzz_1e21_V_per_m2": 2.84, "asymmetry": 0.07, "isotope": "2H", "quadrupole_coupling_size_MHz": 0.196, "highest_NQR_line_MHz": 0.151}, "H3": {"Vzz_1e21_V_per_m2": 2.77, "asymmetry": 0.03, "isotope": "2H", "quadrupole_coupling_size_MHz": 0.191, "highest_NQR_line_MHz": 0.145}, "H4": {"Vzz_1e21_V_per_m2": 2.86, "asymmetry": 0.11, "isotope": "2H", "quadrupole_coupling_size_MHz": 0.198, "highest_NQR_line_MHz": 0.154}, "H5": {"Vzz_1e21_V_per_m2": 2.84, "asymmetry": 0.04, "isotope": "2H", "quadrupole_coupling_size_MHz": 0.196, "highest_NQR_line_MHz": 0.149}, "H6": {"Vzz_1e21_V_per_m2": 2.85, "asymmetry": 0.06, "isotope": "2H", "quadrupole_coupling_size_MHz": 0.197, "highest_NQR_line_MHz": 0.15}, "H7": {"Vzz_1e21_V_per_m2": 2.88, "asymmetry": 0.08, "isotope": "2H", "quadrupole_coupling_size_MHz": 0.199, "highest_NQR_line_MHz": 0.153}, "H8": {"Vzz_1e21_V_per_m2": 2.94, "asymmetry": 0.06, "isotope": "2H", "quadrupole_coupling_size_MHz": 0.203, "highest_NQR_line_MHz": 0.156}, "H9": {"Vzz_1e21_V_per_m2": 2.8, "asymmetry": 0.12, "isotope": "2H", "quadrupole_coupling_size_MHz": 0.193, "highest_NQR_line_MHz": 0.151}, "H10": {"Vzz_1e21_V_per_m2": 2.84, "asymmetry": 0.07, "isotope": "2H", "quadrupole_coupling_size_MHz": 0.196, "highest_NQR_line_MHz": 0.15}, "H11": {"Vzz_1e21_V_per_m2": 2.9, "asymmetry": 0.07, "isotope": "2H", "quadrupole_coupling_size_MHz": 0.201, "highest_NQR_line_MHz": 0.154}, "H12": {"Vzz_1e21_V_per_m2": 2.87, "asymmetry": 0.06, "isotope": "2H", "quadrupole_coupling_size_MHz": 0.198, "highest_NQR_line_MHz": 0.152}, "H13": {"Vzz_1e21_V_per_m2": 2.95, "asymmetry": 0.07, "isotope": "2H", "quadrupole_coupling_size_MHz": 0.204, "highest_NQR_line_MHz": 0.156}, "S1": {"Vzz_1e21_V_per_m2": 17.7, "asymmetry": 0.79, "Vzz_axis": "at 44° to its shortest bond (to C)", "isotope": "33S", "quadrupole_coupling_size_MHz": 29.7, "highest_NQR_line_MHz": 16.3}, "S2": {"Vzz_1e21_V_per_m2": 17.6, "asymmetry": 0.77, "Vzz_axis": "at 44° to its shortest bond (to C)", "isotope": "33S", "quadrupole_coupling_size_MHz": 29.5, "highest_NQR_line_MHz": 16.2}}}, "structure": {"cell": {"a": 7.269, "b": 8.911, "c": 11.006, "alpha": 101.33, "beta": 95.06, "gamma": 108.63}, "sites": [["C", "2i", -0.0008, 0.2386, 0.0149], ["C", "2i", 0.0699, 0.4733, 0.713], ["C", "2i", 0.0859, 0.619, 0.385], ["C", "2i", 0.0935, 0.1583, 0.2131], ["C", "2i", 0.1301, 0.1836, 0.0952], ["C", "2i", 0.2227, 0.1166, 0.2899], ["C", "2i", 0.2328, 0.5592, 0.4249], ["C", "2i", 0.2403, 0.4586, 0.7681], ["C", "2i", 0.2961, 0.1582, 0.0535], ["C", "2i", 0.33, 0.3398, 0.7535], ["C", "2i", 0.3409, 0.8113, 0.5704], ["C", "2i", 0.3688, 0.6615, 0.5262], ["C", "2i", 0.391, 0.0957, 0.2493], ["C", "2i", 0.4294, 0.7724, 0.1992], ["C", "2i", 0.4238, 0.1146, 0.129], ["C", "2i", 0.4373, 0.0921, 0.7107], ["C", "2i", 0.4579, 0.9392, 0.6712], ["C", "2i", 0.4875, 0.6383, 0.1765], ["H", "2i", 0.0188, 0.8224, 0.0839], ["H", "2i", 0.0385, 0.8296, 0.7536], ["H", "2i", 0.0618, 0.3701, 0.0224], ["H", "2i", 0.0541, 0.5893, 0.7526], ["H", "2i", 0.1459, 0.7864, 0.9572], ["H", "2i", 0.1922, 0.1004, 0.382], ["H", "2i", 0.2316, 0.44, 0.3782], ["H", "2i", 0.2928, 0.7761, 0.1549], ["H", "2i", 0.3295, 0.5663, 0.8402], ["H", "2i", 0.3255, 0.1731, 0.9609], ["H", "2i", 0.4038, 0.5234, 0.1108], ["H", "2i", 0.4471, 0.9036, 0.9045], ["H", "2i", 0.4878, 0.6324, 0.57], ["S", "2i", 0.1314, 0.8125, 0.4796], ["S", "2i", 0.2388, 0.1445, 0.6553]], "relaxed_in": "r²SCAN+rVV10", "starting_structure": "a measured one from the Crystallography Open Database"}, "ground_state": {"method": "r²SCAN+rVV10", "program": "dft", "energy_above_hull_meV_per_atom": 181, "magnetic_order": "none"}, "notes_on_the_results": {"notes": ["By Löwdin's projections, S1's p orbital along the axis of Vzz holds 0.99 electrons, and the two across it 1.52 each on average; S2's p orbital along the axis of Vzz holds 0.98 electrons, and the two across it 1.52 each on average. These counts move charge from anions to cations, so they compare only between sites with like neighbours, and to about 0.03 electron. In our tests such counts followed large changes of a gradient, but not always those of about 10%.", "The remaining notes are on the crystal's structure and ground state.", "In our tests on crystals of molecules, so narrow a gap in r²SCAN+rVV10 was typically 25 to 40% narrower than HSE06's, which may itself be too narrow."]}, "run_times": {"this_property": ["r²SCAN+rVV10 single point with electric field gradients (66 atoms, 60 k-points): 23 s on 16 vCPUs (AMD EPYC).", "r²SCAN+rVV10 single point (66 atoms, 60 k-points): 40 s on 16 vCPUs (AMD EPYC).", "Together these used 17 vCPU-minutes."]}}